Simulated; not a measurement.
{"formula": "Ca2SiO4", "space_group": "P2_1/m", "property": "elastic stiffness", "method": {"name": "r²SCAN, from the stresses under strains of about 1% with the atoms relaxed, at 0 K", "program": "dft", "known_error": "In our tests of r²SCAN on semiconductors and insulators without moments, the bulk modulus was typically 6% from the measured one (167 crystals), and the shear modulus 4%, mostly too high (57)."}, "notes": ["The constants are the independent ones, in Voigt's notation, with x along a and y in the plane of a and b.", "The first three moduli are a polycrystal's, as Hill's means of Reuss's and Voigt's bounds, and they give the sound speeds and the Debye temperature. The hydrostatic bulk modulus is a single crystal's, in the limit of zero pressure. The minimum conductivity is Cahill's estimate of what vibrations alone would carry in the same solid fully disordered, at high temperature, and isn't the crystal's.", "An elastically stable crystal can still have unstable vibrations.", "The remaining notes are on the crystal's structure and ground state.", "The gap in r²SCAN is typically 20 to 30% too narrow, by our tests."], "caution": "Some of these results are doubtful; see the notes after them.", "values": {"bulk_modulus_GPa": 80.2, "shear_modulus_GPa": 31.7, "young_modulus_GPa": 84.1, "poisson_ratio": 0.33, "elastically_stable": true, "elastic_constants_GPa": {"C11": 172, "C12": 37.9, "C13": 71.3, "C22": 103, "C23": 47.3, "C33": 185, "C44": 25.0, "C55": 54.6, "C66": 18.6, "C15": -33.6, "C25": -0.1, "C35": -15.6, "C46": -13.0}, "density_g_per_cm3": 3.15, "hydrostatic_bulk_modulus_GPa": 74.5, "bulk_modulus_bounds_GPa": [74.5, 85.8], "shear_modulus_bounds_GPa": [23.6, 39.8], "universal_anisotropy_index": 3.6, "bulk_over_shear_modulus": 2.53, "young_moduli_along_x_y_z_GPa": [125, 86.8, 145], "linear_compressibilities_along_x_y_z_per_TPa": [3.86, 7.24, 2.32], "longitudinal_sound_speed_km_per_s": 6.24, "transverse_sound_speed_km_per_s": 3.17, "mean_sound_speed_km_per_s": 3.56, "debye_temperature_K": 451, "minimum_lattice_thermal_conductivity_W_per_m_K": 1.3}, "measured": ["Measured on Ca2SiO4 (phase not stated): Young's modulus 140 GPa.", "Measured on Ca2SiO4 (P21/c): bulk modulus 103 GPa (powder).", "Measured on Ca2SiO4 (orthorhombic): density 2.97 g/cm³ (second of two orthorhombic forms listed).", "Measured on Ca2SiO4 (phase not stated): density 3.28 g/cm³ (293 K).", "Measured on Ca2SiO4 (larnite (β), P21/c): density 3.28 g/cm³ (measured specific gravity)."], "structure": {"cell": {"a": 5.363, "b": 5.573, "c": 6.421, "beta": 108.7}, "sites": [["Ca", "2e", 0.1833, 0.25, 0.0307], ["Ca", "2e", 0.2875, 0.25, 0.5707], ["Si", "2e", 0.7453, 0.25, 0.1982], ["O", "2e", 0.5482, 0.25, 0.3452], ["O", "2e", 0.5787, 0.25, 0.9368], ["O", "4f", 0.0513, 0.5217, 0.7463]], "relaxed_in": "r²SCAN", "starting_structure": "a calculated one from the Open Quantum Materials Database"}, "ground_state": {"method": "r²SCAN", "program": "dft", "energy_above_hull_meV_per_atom": 77, "magnetic_order": "none"}, "notes_on_the_results": {"notes": ["The crystal is so anisotropic that its polycrystal's shear modulus, and what follows from that, is only a rough guide.", "The remaining notes are on the crystal's structure and ground state.", "The crystal lies 77 meV per atom above another structure of this formula, a measured one (COD 9014595) in space group Pnma."]}, "run_times": {"this_property": ["r²SCAN relaxation in a fixed cell for the elastic constants, 9 runs (14 atoms, 120 k-points): from 5 s to 18 s (both of those: 5 steps) on 16 vCPUs, summing to 84 s."]}}